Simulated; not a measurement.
{"formula": "La2NiRu", "space_group": "P2_1/m", "property": "electric field gradients and quadrupole couplings", "method": {"name": "r²SCAN", "program": "our DFT code", "known_error": "In our tests on 74 crystals, 83 quadrupole couplings of various elements lay typically 10% from the measured ones, and within 25% four times in five, though small ones can be far off."}, "notes": ["The gradients are for atoms at rest. Vzz is the tensor's principal value of largest size. A coupling is the size of eQVzz/h, for the isotope's tabulated quadrupole moment Q (Stone, IAEA, INDC(NDS)-0833, 2021). A site's number counts its element's sites in the structure's order.", "The gradient at Ni is less sure than the known error says. In our repeats of gradients over 0.3 × 10²¹ V/m² that passed our other checks, our DFT code's and VASP's sizes differed by over a quarter at 17 of 48 sites of Ni and 12 of 44 of Ir, against 4% of all others."], "caution": "Some of these results are doubtful; see the notes after them.", "values": {"sites": {"La1": {"Vzz_1e21_V_per_m2": -6.6, "asymmetry": 0.83, "Vzz_axis": "towards a neighbouring Ru", "isotope": "139La", "quadrupole_coupling_size_MHz": 32.9, "highest_NQR_line_MHz": 6.53}, "La2": {"Vzz_1e21_V_per_m2": 7.2, "asymmetry": 0.63, "Vzz_axis": "along b", "isotope": "139La", "quadrupole_coupling_size_MHz": 35.9, "highest_NQR_line_MHz": 7.37}, "Ni": {"Vzz_1e21_V_per_m2": 2.89, "asymmetry": 0.02, "isotope": "61Ni", "quadrupole_coupling_size_MHz": 11.3, "highest_NQR_line_MHz": 5.66}, "Ru": {"Vzz_1e21_V_per_m2": 5.98, "asymmetry": 0.87, "isotope": "101Ru", "quadrupole_coupling_size_MHz": 66.6, "highest_NQR_line_MHz": 18.0}}}, "structure": {"cell": {"a": 6.152, "b": 4.003, "c": 7.926, "beta": 108.5}, "sites": [["La", "2e", 0.2225, 0.25, 0.4238], ["La", "2e", 0.2264, 0.25, 0.9374], ["Ni", "2e", 0.6395, 0.25, 0.2867], ["Ru", "2e", 0.6471, 0.25, 0.7827]], "relaxed_in": "r²SCAN", "starting_structure": "a calculated one from the Alexandria database"}, "ground_state": {"method": "r²SCAN", "program": "our DFT code", "energy_above_hull_meV_per_atom": 44, "magnetic_order": "none"}, "notes_on_the_results": {"notes": ["At Ni and Ru, a coarser mesh of k-points may change the gradient by up to a quarter, or by 0.04 × 10²¹ V/m² where it is small.", "Where the asymmetry is near 1, Vzz's sign and axis say little."]}, "run_times": {"this_property": ["Our DFT code, r²SCAN single point with electric field gradients, 2 runs (8 atoms): 27 s (1,008 k-points) and 46 s (2,156 k-points) on 16 vCPUs (AMD EPYC)."]}}